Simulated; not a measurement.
{"formula": "MnCr2GeSe6", "space_group": "R3", "property": "band gap and magnetic moments under pressure", "method": {"name": "r²SCAN, from cells of slightly less and more volume with the shape and atoms relaxed, at 0 K", "program": "dft", "known_error": "In our tests of r²SCAN on nine mostly stiff crystals without moments, the gap's dE/d ln V was on average 1.0 eV from the measured one and its dE/dP 7 meV per GPa, though a soft crystal's error per GPa can be many times that, and those tests say nothing of a magnet's slopes."}, "notes": ["The remaining notes are on the crystal's structure and ground state.", "r²SCAN can choose the wrong magnetic order, or give one to a crystal that really has none."], "caution": "Some of these results are doubtful; see the notes after them.", "structure": {"cell": {"a": 6.452, "c": 17.436}, "sites": [["Mn", "3a", 0, 0, 0], ["Cr", "3a", 0, 0, 0.1937], ["Cr", "3a", 0, 0, 0.6927], ["Ge", "3a", 0, 0, 0.5009], ["Se", "9b", 0.032, 0.6782, 0.2659], ["Se", "9b", 0.0277, 0.3552, 0.7666]], "relaxed_in": "r²SCAN", "starting_structure": "a calculated one from the Alexandria database"}, "values": {"gap_slope_with_pressure_meV_per_GPa": 1.6, "gap_slope_with_log_volume_eV": -0.12, "least_direct_gap_slope_with_log_volume_eV": null, "log_moment_slope_with_log_volume": 0.49, "hydrostatic_bulk_modulus_GPa": 74.5}, "ground_state": {"method": "r²SCAN", "program": "dft", "energy_above_hull_meV_per_atom": 125, "band_gap_eV": 0.3, "magnetic_order": "antiferromagnetic", "kind_of_order_is_decided_in_this_method": false}, "notes_on_the_results": {"notes": ["With 1% less and more volume (steps of 0.01 in ln V), and the shape and atoms relaxed, in the same magnetic order, the pressure changes by +0.76 and −0.73 GPa, which is a bulk modulus of 74.5 GPa. Each 1% of volume changes a by 0.32% and c by 0.35%.", "The r²SCAN gap changes by +1 meV when squeezed and by −2 meV when stretched, so dE/d ln V is −0.12 eV and dE/dP is 1.6 meV per GPa.", "The least direct gap changes by −1 meV when squeezed and by −4 meV when stretched. Those make no single slope. The squeezed side alone gives a dE/d ln V of 0.10 eV and the stretched side −0.37, and neither counts as a result.", "The integral of the spin density's size, which is 1.17 μB per atom, changes by −0.48% when squeezed and by +0.49% when stretched, so d ln m/d ln V is 0.49.", "A slope of under 1 eV in the volume is within the method's error, so even its sign is unsure.", "The remaining notes are on the crystal's structure and ground state.", "Against the structure on which the magnetic orders were first compared, the lowest one's relaxation shifts atoms by up to 0.07 Å.", "Calculated moments can open a gap as narrow as this crystal's in one that is really a metal, as r²SCAN's do in TaSe₂, though a real gap may also be wider."]}, "run_times": {"this_property": ["r²SCAN relaxation in a fixed cell, 5 runs (20 atoms, 108 k-points, spin-polarised): from 23 s (1 step) to 49 s (4 steps) on 16 vCPUs (AMD EPYC), summing to 3.1 min.", "r²SCAN single point with band energies, 3 runs (20 atoms, 108 k-points, spin-polarised): from 62 s to 71 s (both of those: bands at 70 k-points) on 16 vCPUs (AMD EPYC), summing to 3.3 min.", "Together these used 1.7 vCPU-hours."]}}